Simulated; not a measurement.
{"subject": "A step of wet etching: the Si–Ge bond of SiF₃–Ge(GeH₃)₃, attacked in water by OH⁻, with 3 further water molecules", "context": "The cluster is a free molecule that stands for one site of SiGe, with no lattice to hold it. The etchant is met in TMAH, KOH and ammonia baths. Clusters and etchants are crossed systematically, so this needn't be a workable etch, and one step's rate isn't a film's etch rate.", "cluster_smiles": "F[Si:1](F)(F)[Ge:2]([GeH3])([GeH3])[GeH3]", "etchant_smiles": "[OH-:3]", "numbered_atoms": "1 is the centre, 2 leaves it, and 3 or an atom like it attacks. Protons on N, O, S and halogens are free to move, so the names are of the starting forms.", "total_charge": -1, "method": {"search": "A learned potential (OrbMol-v2), with a correction for the solvent that we fitted to DFT, searched at random for the complexes, intermediates and saddles, with protons passing directly or by way of the other molecules. It kept only paths on which the named etchant breaks the named bond, though a water may bind the centre too, and which leave the cluster's other bonds whole. So an attack by another of the molecules, on another bond or on a capping group may be faster. Most of that search ran on a quicker network that we taught to copy the potential, which then refined the lowest. All structures are closed shells, so no path by way of radicals, or of the solid's own electrons and holes, was searched.", "structures_and_vibrations": "B3LYP-D4 in PySCF, in a C-PCM continuum of water with SMD's radii (but at least 2 Å for metals), then converged the lowest candidates, followed each saddle downhill to both its ends by relaxations in short steps, and gave the vibrations, by differences of its forces. Its basis is def2-SVP on H to F, and def2-TZVP on heavier atoms without the main groups' f functions, with diffuse functions on N, chalcogens and halogens. Every structure, vibration and energy here is from DFT or beyond. ", "energies": "Final energies are single points by PySCF, in the def2-TZVPD basis with density fitting, in SMD's continuum of water at 25 °C, with SMD18's radii for Br and I and at least 2 Å for each metal. Elements past Kr have def2's scalar-relativistic core potentials, and there is no other relativity, no spin–orbit coupling and no counterpoise correction. The second continuum is C-PCM, with 1.2 times the van der Waals radii (1.32 Å for H, and at least 2.4 Å for metals) and no surface tensions. The values in a vacuum are on the same structures. There most ions with two or more negative charges don't bind their last electrons, which only the basis holds in.", "charges_and_bond_orders": "Charges, Wiberg's bond orders (both in intrinsic atomic orbitals) and frontier levels are ωB97M-V's in SMD. Atoms are numbered by their lines in that point's own structure, and angles are in degrees.", "free_energies": "A free energy adds to each method's energy the zero-point and thermal terms of a rigid rotor and harmonic oscillator, with Grimme's free-rotor entropy for soft modes, at 1 mol/L. Each state is the lowest arrangement that was found for it, with no symmetry number or entropy of conformers, so values are for one bond. Changes of conformer and of hydrogen bonds, the moves of protons away from an intermediate's centre or within the reactants' and products' complexes, and a metal's uptake of water are all taken to be fast.", "barriers_and_rates": "The barrier is the largest rise in free energy along the path, from the separate reactants, their complex, or any intermediate that is reached before that rise's top. B3LYP-D4, with estimated thermal terms, judges which minima off the path are so reached. But where such a minimum seemed deep enough to raise the barrier, and its way in lay within about 30 kJ/mol of that top, ωB97M-V at 25 °C settles it for all methods. Every method's barrier is along the path that is lowest by ωB97M-V, which needn't be its own lowest. Rates are Eyring's, with no tunnelling or recrossing. The continuum is that of pure water at 25 °C at every temperature, which is a rough stand-in for a hot or concentrated bath, and its own entropy is counted in the energy. Bringing molecules together costs a gas's entropy here, so a barrier from the separate reactants probably grows too fast with temperature, by roughly 15 kJ/mol in 100 K, and these rates give no reliable activation energy."}, "known_errors": "These calculations missed their check against measurements, in every method. On 31 measured rates of molecules in water, ωB97M-V's barriers are 13 kJ/mol (17%) off on average, which is over a hundredfold in rate. It orders 49 of 53 clearly different pairs of molecules' rates rightly, but its differences are about as far off as the measured ones are large. Against 19 etch rates of Si, Ge and their compounds, each taken as one site's barrier, it's 27 kJ/mol (30%) off, and orders only 16 of 21 clear pairs rightly, so it doesn't predict selectivities. Its 22 activation energies are 30 kJ/mol (51%) too low on average. No molecule tested an oxidation, fluoride's attack on Si, or any bond of Si or Ge but Si–O, and nothing tested HfO₂, ZrO₂, a low-k film or any III–V compound but AlN. For bonds of Ge, ωB97M-V rightly makes SiGe slower than Si in TMAH, but with a barrier 40 kJ/mol (46%) too high. That of Ge in H₂O₂ is 57 (83%) too high, which wrongly makes it slower than Si there, though it really etches far faster. Water's own path also runs in such a bath, so a barrier above water's doesn't mean that this etchant slows the step. In our own tests, three new searches in place of the one, with an earlier and less thorough way of following them up, moved 102 barriers by 4 kJ/mol (6%) on average, 13 of them by over 10, and by at most 26. Converging and vibrating the structures again in a triple-zeta basis on every atom moved 21 smaller cases' barriers by 1.2 kJ/mol (1.4%) on average, and by at most 4. The forces leave out the grid's response. Adding it, on a finer grid, moved 34 structures' free energies by 0.3 kJ/mol on average (0.4% of a typical barrier), and by at most 3.", "separate_reactants": {"about": "The zero of every level is the cluster alone at 1 mol/L, and the etchant together with its waters at 1 mol/L, each in the continuum.", "cluster": {"centre": "Si2", "centre's_charge": 1.72, "centre's_neighbours": [{"atoms": "Si2–Ge5", "group": "Ge(Ge)(Ge)(Ge), which leaves", "length_ang": 2.363, "bond_order": 0.94, "charge": -0.24}, {"atoms": "Si2–F1", "group": "F", "length_ang": 1.61, "bond_order": 0.64, "charge": -0.58, "hydrogen_bonds_accepted": 0, "angle_from_the_leaving_atom": 115}, {"atoms": "Si2–F3", "group": "F", "length_ang": 1.61, "bond_order": 0.64, "charge": -0.58, "hydrogen_bonds_accepted": 0, "angle_from_the_leaving_atom": 114}, {"atoms": "Si2–F4", "group": "F", "length_ang": 1.61, "bond_order": 0.64, "charge": -0.58, "hydrogen_bonds_accepted": 0, "angle_from_the_leaving_atom": 115}], "highest_filled_eV": -9.524, "lowest_empty_eV": 0.9, "imaginary_modes_counted_as_real_per_cm": ["24i"]}, "etchant_with_its_waters": {"molecules": "OH⁻ + 3 H₂O", "highest_filled_eV": -9.85}}, "mechanism": "associative: the centre takes a new group, and the bond breaks afterwards", "lowest_path_found": [{"point": "held point 1", "what": "No lower saddle was found for this part, in which Si2–O10 forms and H23 moves from O10 to O9. In its place this is the structure relaxed with Si2–O10 held apart, from which DFT falls to the bonded side when it's let go.", "force_left_on_that_bond_eV_per_ang": 0.04, "free_energy_at_25_C_kJ_per_mol": {"ωB97M-V": 37.4, "PBE0-D3(BJ)": 41.0, "r²SCAN-D4": 36.0, "LC-ωPBE-D3(BJ)": 40.8, "ωB97M-V in C-PCM": 45.7}, "energy_without_thermal_terms_by_ωB97M-V_kJ_per_mol": -24.9, "centre": "Si2", "centre's_charge": 1.71, "centre's_neighbours": [{"atoms": "Si2–Ge5", "group": "Ge(Ge)(Ge)(Ge), which leaves", "length_ang": 2.368, "bond_order": 0.93, "charge": -0.23}, {"atoms": "Si2–F1", "group": "F", "length_ang": 1.607, "bond_order": 0.65, "charge": -0.57, "hydrogen_bonds_accepted": 0, "angle_from_the_leaving_atom": 117}, {"atoms": "Si2–F3", "group": "F", "length_ang": 1.614, "bond_order": 0.63, "charge": -0.58, "hydrogen_bonds_accepted": 0, "angle_from_the_leaving_atom": 112}, {"atoms": "Si2–F4", "group": "F", "length_ang": 1.606, "bond_order": 0.64, "charge": -0.57, "hydrogen_bonds_accepted": 0, "angle_from_the_leaving_atom": 115}, {"atoms": "Si2–O10", "group": "OH₂", "length_ang": 3.369, "bond_order": 0.03, "charge": -0.86, "hydrogen_bonds_accepted": 0, "angle_from_the_leaving_atom": 76}]}, {"point": "intermediate 1", "what": "an adduct", "molecules": "Ge₄SiH₁₀OF₃⁻ + 3 H₂O", "free_energy_at_25_C_kJ_per_mol": {"ωB97M-V": -67.3, "PBE0-D3(BJ)": -60.1, "r²SCAN-D4": -65.2, "LC-ωPBE-D3(BJ)": -63.3, "ωB97M-V in C-PCM": -77.5}, "energy_without_thermal_terms_by_ωB97M-V_kJ_per_mol": -149.2, "centre": "Si2", "centre's_charge": 1.72, "centre's_neighbours": [{"atoms": "Si2–Ge5", "group": "Ge(Ge)(Ge)(Ge), which leaves", "length_ang": 2.401, "bond_order": 0.82, "charge": -0.24}, {"atoms": "Si2–F1", "group": "F", "length_ang": 1.656, "bond_order": 0.58, "charge": -0.61, "hydrogen_bonds_accepted": 0, "angle_from_the_leaving_atom": 123}, {"atoms": "Si2–F3", "group": "F", "length_ang": 1.72, "bond_order": 0.48, "charge": -0.66, "hydrogen_bonds_accepted": 0, "angle_from_the_leaving_atom": 91}, {"atoms": "Si2–F4", "group": "F", "length_ang": 1.729, "bond_order": 0.48, "charge": -0.66, "hydrogen_bonds_accepted": 0, "angle_from_the_leaving_atom": 89}, {"atoms": "Si2–O9", "group": "OH", "length_ang": 1.672, "bond_order": 0.7, "charge": -0.9, "hydrogen_bonds_accepted": 1, "angle_from_the_leaving_atom": 121}]}, {"point": "saddle 1", "what": "Between the two ends of its descents, Si2–Ge5 breaks.", "unstable_mode_per_cm": "58i", "that_mode_mostly_changes": ["Si2–Ge5"], "free_energy_at_25_C_kJ_per_mol": {"ωB97M-V": -46.2, "PBE0-D3(BJ)": -36.8, "r²SCAN-D4": -46.7, "LC-ωPBE-D3(BJ)": -16.6, "ωB97M-V in C-PCM": -64.6}, "energy_without_thermal_terms_by_ωB97M-V_kJ_per_mol": -115.6, "centre": "Si2", "centre's_charge": 2.04, "centre's_neighbours": [{"atoms": "Si2–Ge5", "group": "Ge(Ge)(Ge)(Ge), which leaves", "length_ang": 3.202, "bond_order": 0.18, "charge": -0.4}, {"atoms": "Si2–F1", "group": "F", "length_ang": 1.6, "bond_order": 0.63, "charge": -0.57, "hydrogen_bonds_accepted": 0, "angle_from_the_leaving_atom": 73}, {"atoms": "Si2–F3", "group": "F", "length_ang": 1.605, "bond_order": 0.62, "charge": -0.57, "hydrogen_bonds_accepted": 1, "angle_from_the_leaving_atom": 80}, {"atoms": "Si2–F4", "group": "F", "length_ang": 1.615, "bond_order": 0.61, "charge": -0.6, "hydrogen_bonds_accepted": 0, "angle_from_the_leaving_atom": 171}, {"atoms": "Si2–O9", "group": "OH", "length_ang": 1.589, "bond_order": 0.86, "charge": -0.93, "hydrogen_bonds_accepted": 0, "angle_from_the_leaving_atom": 85}]}, {"point": "intermediate 2", "what": "an intermediate with the bond broken and a new group on the centre", "molecules": "SiHOF₃ + Ge₄H₉⁻ + 3 H₂O", "free_energy_at_25_C_kJ_per_mol": {"ωB97M-V": -49.8, "PBE0-D3(BJ)": -45.6, "r²SCAN-D4": -56.2, "LC-ωPBE-D3(BJ)": -19.0, "ωB97M-V in C-PCM": -67.9}, "energy_without_thermal_terms_by_ωB97M-V_kJ_per_mol": -124.3, "centre": "Si2", "centre's_charge": 2.11, "centre's_neighbours": [{"atoms": "Si2–Ge5", "group": "Ge(Ge)(Ge)(Ge), which leaves", "length_ang": 4.074, "bond_order": 0, "charge": -0.43}, {"atoms": "Si2–F1", "group": "F", "length_ang": 1.592, "bond_order": 0.65, "charge": -0.57, "hydrogen_bonds_accepted": 0, "angle_from_the_leaving_atom": 170}, {"atoms": "Si2–F3", "group": "F", "length_ang": 1.589, "bond_order": 0.65, "charge": -0.57, "hydrogen_bonds_accepted": 0, "angle_from_the_leaving_atom": 71}, {"atoms": "Si2–F4", "group": "F", "length_ang": 1.589, "bond_order": 0.65, "charge": -0.57, "hydrogen_bonds_accepted": 0, "angle_from_the_leaving_atom": 67}, {"atoms": "Si2–O9", "group": "OH", "length_ang": 1.581, "bond_order": 0.87, "charge": -0.94, "hydrogen_bonds_accepted": 1, "angle_from_the_leaving_atom": 80}]}, {"point": "saddle 2", "what": "Between the two ends of its descents, Si2–O10 forms.", "unstable_mode_per_cm": "30i", "that_mode_mostly_changes": ["Si2–O10"], "free_energy_at_25_C_kJ_per_mol": {"ωB97M-V": -47.5, "PBE0-D3(BJ)": -36.2, "r²SCAN-D4": -49.8, "LC-ωPBE-D3(BJ)": -13.7, "ωB97M-V in C-PCM": -67.9}, "energy_without_thermal_terms_by_ωB97M-V_kJ_per_mol": -117.7, "centre": "Si2", "centre's_charge": 2.09, "centre's_neighbours": [{"atoms": "Si2–Ge5", "group": "Ge(Ge)(Ge)(Ge), which leaves", "length_ang": 4.409, "bond_order": 0, "charge": -0.42}, {"atoms": "Si2–F1", "group": "F", "length_ang": 1.589, "bond_order": 0.65, "charge": -0.57, "hydrogen_bonds_accepted": 0, "angle_from_the_leaving_atom": 51}, {"atoms": "Si2–F3", "group": "F", "length_ang": 1.6, "bond_order": 0.63, "charge": -0.58, "hydrogen_bonds_accepted": 0, "angle_from_the_leaving_atom": 93}, {"atoms": "Si2–F4", "group": "F", "length_ang": 1.593, "bond_order": 0.64, "charge": -0.57, "hydrogen_bonds_accepted": 0, "angle_from_the_leaving_atom": 157}, {"atoms": "Si2–O9", "group": "OH", "length_ang": 1.578, "bond_order": 0.87, "charge": -0.94, "hydrogen_bonds_accepted": 0, "angle_from_the_leaving_atom": 75}, {"atoms": "Si2–O10", "group": "OH₂", "length_ang": 2.95, "bond_order": 0.06, "charge": -0.81, "hydrogen_bonds_accepted": 0, "angle_from_the_leaving_atom": 88}]}, {"point": "intermediate 3", "what": "an intermediate with the bond broken and a new group on the centre", "molecules": "SiH₃O₂F₃ + Ge₄H₉⁻ + 2 H₂O", "free_energy_at_25_C_kJ_per_mol": {"ωB97M-V": -60.1, "PBE0-D3(BJ)": -53.3, "r²SCAN-D4": -63.5, "LC-ωPBE-D3(BJ)": -33.2, "ωB97M-V in C-PCM": -73.6}, "energy_without_thermal_terms_by_ωB97M-V_kJ_per_mol": -140.2, "centre": "Si2", "centre's_charge": 2.03, "centre's_neighbours": [{"atoms": "Si2–Ge5", "group": "Ge(Ge)(Ge)(Ge), which leaves", "length_ang": 4.713, "bond_order": 0, "charge": -0.45}, {"atoms": "Si2–F1", "group": "F", "length_ang": 1.63, "bond_order": 0.59, "charge": -0.6, "hydrogen_bonds_accepted": 0, "angle_from_the_leaving_atom": 109}, {"atoms": "Si2–F3", "group": "F", "length_ang": 1.629, "bond_order": 0.59, "charge": -0.6, "hydrogen_bonds_accepted": 0, "angle_from_the_leaving_atom": 116}, {"atoms": "Si2–F4", "group": "F", "length_ang": 1.668, "bond_order": 0.55, "charge": -0.63, "hydrogen_bonds_accepted": 0, "angle_from_the_leaving_atom": 127}, {"atoms": "Si2–O9", "group": "OH₂", "length_ang": 1.864, "bond_order": 0.43, "charge": -0.73, "hydrogen_bonds_accepted": 0, "angle_from_the_leaving_atom": 59}, {"atoms": "Si2–O11", "group": "OH", "length_ang": 1.641, "bond_order": 0.76, "charge": -0.91, "hydrogen_bonds_accepted": 0, "angle_from_the_leaving_atom": 35}], "imaginary_modes_counted_as_real_per_cm": ["27i"]}, {"point": "saddle 3", "what": "Between the two ends of its descents, H28 moves from O11 to O10.", "unstable_mode_per_cm": "292i", "that_mode_mostly_changes": ["O10–H28", "O11–H28"], "free_energy_at_25_C_kJ_per_mol": {"ωB97M-V": -49.0, "PBE0-D3(BJ)": -44.2, "r²SCAN-D4": -59.0, "LC-ωPBE-D3(BJ)": -23.2, "ωB97M-V in C-PCM": -62.2}, "energy_without_thermal_terms_by_ωB97M-V_kJ_per_mol": -129.4, "centre": "Si2", "centre's_charge": 2.02, "centre's_neighbours": [{"atoms": "Si2–Ge5", "group": "Ge(Ge)(Ge)(Ge), which leaves", "length_ang": 4.336, "bond_order": 0, "charge": -0.43}, {"atoms": "Si2–F1", "group": "F", "length_ang": 1.686, "bond_order": 0.52, "charge": -0.64, "hydrogen_bonds_accepted": 0, "angle_from_the_leaving_atom": 58}, {"atoms": "Si2–F3", "group": "F", "length_ang": 1.635, "bond_order": 0.61, "charge": -0.59, "hydrogen_bonds_accepted": 0, "angle_from_the_leaving_atom": 135}, {"atoms": "Si2–F4", "group": "F", "length_ang": 1.68, "bond_order": 0.52, "charge": -0.65, "hydrogen_bonds_accepted": 0, "angle_from_the_leaving_atom": 121}, {"atoms": "Si2–O9", "group": "OH", "length_ang": 1.664, "bond_order": 0.7, "charge": -0.89, "hydrogen_bonds_accepted": 1, "angle_from_the_leaving_atom": 92}, {"atoms": "Si2–O11", "group": "OH₂", "length_ang": 1.729, "bond_order": 0.56, "charge": -0.74, "hydrogen_bonds_accepted": 0, "angle_from_the_leaving_atom": 41}], "other_changing_bonds": [{"atoms": "O10–H28", "length_ang": 1.293, "bond_order": 0.34}, {"atoms": "O11–H28", "length_ang": 1.142, "bond_order": 0.48}]}, {"point": "intermediate 4", "what": "an intermediate with the bond broken and a new group on the centre", "molecules": "SiH₂O₂F₃⁻ + Ge₄H₉⁻ + H₃O⁺ + H₂O", "free_energy_at_25_C_kJ_per_mol": {"ωB97M-V": -50.8, "PBE0-D3(BJ)": -45.4, "r²SCAN-D4": -59.5, "LC-ωPBE-D3(BJ)": -25.6, "ωB97M-V in C-PCM": -60.7}, "energy_without_thermal_terms_by_ωB97M-V_kJ_per_mol": -139.3, "centre": "Si2", "centre's_charge": 2.01, "centre's_neighbours": [{"atoms": "Si2–Ge5", "group": "Ge(Ge)(Ge)(Ge), which leaves", "length_ang": 5.144, "bond_order": 0, "charge": -0.43}, {"atoms": "Si2–F1", "group": "F", "length_ang": 1.64, "bond_order": 0.6, "charge": -0.6, "hydrogen_bonds_accepted": 0, "angle_from_the_leaving_atom": 155}, {"atoms": "Si2–F3", "group": "F", "length_ang": 1.689, "bond_order": 0.51, "charge": -0.65, "hydrogen_bonds_accepted": 0, "angle_from_the_leaving_atom": 104}, {"atoms": "Si2–F4", "group": "F", "length_ang": 1.703, "bond_order": 0.51, "charge": -0.65, "hydrogen_bonds_accepted": 0, "angle_from_the_leaving_atom": 76}, {"atoms": "Si2–O9", "group": "OH", "length_ang": 1.677, "bond_order": 0.68, "charge": -0.89, "hydrogen_bonds_accepted": 1, "angle_from_the_leaving_atom": 81}, {"atoms": "Si2–O11", "group": "OH", "length_ang": 1.688, "bond_order": 0.65, "charge": -0.85, "hydrogen_bonds_accepted": 1, "angle_from_the_leaving_atom": 42}]}, {"point": "saddle 4", "what": "Between the two ends of its descents, H26 moves from O11 to Ge5.", "unstable_mode_per_cm": "1275i", "that_mode_mostly_changes": ["O11–H26", "Ge5–H26"], "free_energy_at_25_C_kJ_per_mol": {"ωB97M-V": -51.1, "PBE0-D3(BJ)": -46.6, "r²SCAN-D4": -66.0, "LC-ωPBE-D3(BJ)": -33.9, "ωB97M-V in C-PCM": -70.2}, "energy_without_thermal_terms_by_ωB97M-V_kJ_per_mol": -123.0, "note": "By ωB97M-V, with the thermal terms, it lies under a neighbouring minimum, and so is no barrier from that side.", "centre": "Si2", "centre's_charge": 2.0, "centre's_neighbours": [{"atoms": "Si2–Ge5", "group": "Ge(Ge)(Ge)(Ge), which leaves", "length_ang": 4.943, "bond_order": 0, "charge": -0.3}, {"atoms": "Si2–F1", "group": "F", "length_ang": 1.708, "bond_order": 0.51, "charge": -0.65, "hydrogen_bonds_accepted": 0, "angle_from_the_leaving_atom": 76}, {"atoms": "Si2–F3", "group": "F", "length_ang": 1.689, "bond_order": 0.51, "charge": -0.65, "hydrogen_bonds_accepted": 0, "angle_from_the_leaving_atom": 106}, {"atoms": "Si2–F4", "group": "F", "length_ang": 1.643, "bond_order": 0.59, "charge": -0.6, "hydrogen_bonds_accepted": 0, "angle_from_the_leaving_atom": 164}, {"atoms": "Si2–O9", "group": "OH", "length_ang": 1.684, "bond_order": 0.67, "charge": -0.88, "hydrogen_bonds_accepted": 1, "angle_from_the_leaving_atom": 59}, {"atoms": "Si2–O10", "group": "OH", "length_ang": 1.676, "bond_order": 0.68, "charge": -0.88, "hydrogen_bonds_accepted": 1, "angle_from_the_leaving_atom": 64}], "other_changing_bonds": [{"atoms": "Ge5–H26", "length_ang": 1.874, "bond_order": 0.51}, {"atoms": "O11–H26", "length_ang": 1.232, "bond_order": 0.4}], "other_imaginary_modes_counted_as_real_per_cm": ["22i"]}, {"point": "the products' complex", "molecules": "SiH₂O₂F₃⁻ + Ge₄H₁₀ + 2 H₂O", "free_energy_at_25_C_kJ_per_mol": {"ωB97M-V": -150.6, "PBE0-D3(BJ)": -127.8, "r²SCAN-D4": -143.7, "LC-ωPBE-D3(BJ)": -140.5, "ωB97M-V in C-PCM": -154.3}, "energy_without_thermal_terms_by_ωB97M-V_kJ_per_mol": -227.9, "centre": "Si2", "centre's_charge": 2.0, "centre's_neighbours": [{"atoms": "Si2–Ge5", "group": "GeH(Ge)(Ge)(Ge), which leaves", "length_ang": 4.578, "bond_order": 0, "charge": 0.02}, {"atoms": "Si2–F1", "group": "F", "length_ang": 1.714, "bond_order": 0.5, "charge": -0.65, "hydrogen_bonds_accepted": 0}, {"atoms": "Si2–F3", "group": "F", "length_ang": 1.692, "bond_order": 0.5, "charge": -0.66, "hydrogen_bonds_accepted": 0}, {"atoms": "Si2–F4", "group": "F", "length_ang": 1.645, "bond_order": 0.59, "charge": -0.61, "hydrogen_bonds_accepted": 0}, {"atoms": "Si2–O9", "group": "OH", "length_ang": 1.676, "bond_order": 0.69, "charge": -0.9, "hydrogen_bonds_accepted": 1}, {"atoms": "Si2–O10", "group": "OH", "length_ang": 1.676, "bond_order": 0.68, "charge": -0.88, "hydrogen_bonds_accepted": 1}]}], "barrier": {"at_25_C_kJ_per_mol": {"ωB97M-V": 37.4, "PBE0-D3(BJ)": 41.0, "r²SCAN-D4": 36.0, "LC-ωPBE-D3(BJ)": 49.5, "ωB97M-V in C-PCM": 45.7}, "range_over_the_methods_kJ_per_mol": 13.5, "that_range_as_percent_of_ωB97M-V's_barrier": 36, "by_ωB97M-V_it_runs": "from the separate reactants to held point 1", "its_parts_by_ωB97M-V_kJ_per_mol": {"energy_in_a_vacuum": -22.8, "the_continuum": -2.1, "zero_point_energy": 6.3, "thermal_enthalpy": 0.2, "minus_T_times_entropy": 55.8}, "the_same_rise_by_the_structures'_B3LYP-D4_kJ_per_mol": 38.4}, "rates": [{"celsius": 25, "barrier_by_ωB97M-V_kJ_per_mol": 37.4, "log10_of_the_rate_per_second_with_1_mol_per_L_of_etchant": {"ωB97M-V": 6.2, "PBE0-D3(BJ)": 5.6, "r²SCAN-D4": 6.5, "LC-ωPBE-D3(BJ)": 4.1, "ωB97M-V in C-PCM": 4.8}, "log10_of_the_dilute_rate_constant_from_the_separate_reactants_by_ωB97M-V_L_per_mol_s": 6.2}, {"celsius": 80, "barrier_by_ωB97M-V_kJ_per_mol": 47.9, "log10_of_the_rate_per_second_with_1_mol_per_L_of_etchant": {"ωB97M-V": 5.8, "PBE0-D3(BJ)": 5.2, "r²SCAN-D4": 6.0, "LC-ωPBE-D3(BJ)": 5.3, "ωB97M-V in C-PCM": 4.5}}], "no_reactants'_complex": "By ωB97M-V at 25 °C, the lowest that was found lies above both the separate reactants and a saddle or held point that leads on from it, so it's left out, and the path starts from the separate reactants.", "net_reaction": {"about": "That bond's reaction with the neutral reagent, between separate molecules in the continuum with no explicit water, each at 1 mol/L but for water, which is pure. Against eight measured equilibria, ωB97M-V's net reactions are 28 kJ/mol (109%) too favourable for the four in which HF replaces a borate's OH, and 6 (47%) off on average for the rest.", "smiles": "F[Si](F)(F)[Ge]([GeH3])([GeH3])[GeH3] + O >> O[Si](F)(F)F + [GeH3][GeH]([GeH3])[GeH3]", "free_energy_at_25_C_kJ_per_mol": {"ωB97M-V": -87.8, "PBE0-D3(BJ)": -74.9, "r²SCAN-D4": -90.4, "LC-ωPBE-D3(BJ)": -77.8, "ωB97M-V in C-PCM": -99.3}, "energy_without_thermal_terms_by_ωB97M-V_kJ_per_mol": -64.7}, "other_saddles_or_held_points": {"about": "These are the structures' own B3LYP-D4 energies, with no thermal terms, above the separate reactants. None is on the paths above.", "list": [{"between": ["intermediate 1", "an adduct"], "is_a_saddle": true, "energy_kJ_per_mol": -99.6, "changing_bonds_ang": ["Si–O 2.30"]}, {"between": ["the products' complex", "intermediate 3"], "is_a_saddle": true, "energy_kJ_per_mol": -98.7, "changing_bonds_ang": ["Ge–H 1.92", "O–H 1.19"]}, {"between": ["intermediate 3", "an adduct"], "is_a_saddle": true, "energy_kJ_per_mol": -84.1, "changing_bonds_ang": ["Si–Ge 3.17"]}, {"between": ["intermediate 4", "an adduct"], "is_a_saddle": true, "energy_kJ_per_mol": -77.4, "changing_bonds_ang": ["Si–Ge 3.38", "O–H 1.44", "O–H 1.06"]}, {"between": ["intermediate 1", "an adduct"], "is_a_saddle": true, "energy_kJ_per_mol": -46.3, "changing_bonds_ang": ["O–H 1.06", "O–H 1.35", "O–H 1.45", "O–H 1.11"]}, {"between": ["the reactants' complex", "an adduct"], "is_a_saddle": false, "energy_kJ_per_mol": -19.2, "changing_bonds_ang": ["Si–O 3.37"]}]}, "starts_in_the_search": 7717, "doubts": ["Some of these results are doubtful; see the notes after them."], "series": ["SiF₃ bound to a larger piece of Si or SiGe, in which what changes is the group that leaves", "SiF₃–Ge(GeH₃)₃ with each etchant"], "structures_ang": {"the separate cluster": ["F 1.381 2.529 -1.550", "Si 0.359 2.199 -0.351", "F -0.966 3.034 -0.725", "F 0.973 2.987 0.911", "Ge -0.016 -0.105 0.017", "Ge 2.185 -1.148 0.171", "Ge -1.272 -0.265 2.104", "Ge -1.291 -0.909 -1.905", "H 1.997 -2.652 0.444", "H 2.993 -0.519 1.321", "H 2.951 -0.962 -1.153", "H -1.559 -1.750 2.393", "H -0.448 0.329 3.263", "H -2.604 0.498 1.982", "H -0.506 -0.660 -3.206", "H -1.530 -2.421 -1.736", "H -2.648 -0.184 -1.979"], "held point 1": ["F 2.141 -1.232 -0.805", "Si 0.546 -1.428 -0.847", "F 0.374 -2.779 -1.714", "F 0.130 -1.888 0.634", "Ge -0.732 0.353 -1.742", "Ge -1.732 -0.525 -3.790", "Ge 0.745 2.237 -2.217", "Ge -2.463 0.885 -0.107", "O 1.425 -0.347 3.230", "O 1.341 1.189 1.120", "O 2.926 -2.322 2.422", "O -1.161 -0.560 3.525", "H -0.635 -0.947 -4.788", "H -2.598 0.575 -4.435", "H -2.620 -1.747 -3.479", "H 2.206 1.763 -2.327", "H 0.633 3.298 -1.107", "H 0.320 2.868 -3.558", "H -3.448 1.890 -0.735", "H -1.839 1.519 1.153", "H -3.227 -0.390 0.297", "H 1.822 0.128 3.973", "H 1.371 0.609 1.953", "H 0.436 1.528 1.086", "H 2.358 -1.554 2.775", "H 3.364 -2.687 3.204", "H -0.154 -0.467 3.424", "H -1.531 0.033 2.855"], "intermediate 1": ["F -2.796 -2.190 0.671", "Si -1.542 -1.108 0.692", "F -2.693 0.160 0.859", "F -0.457 -2.436 0.475", "Ge -0.660 -0.101 -1.301", "Ge -1.401 2.200 -1.619", "Ge 1.783 -0.046 -1.281", "Ge -1.295 -1.361 -3.293", "O -0.907 -0.731 2.192", "O 1.583 -1.644 2.915", "O -0.020 1.868 2.300", "O 2.543 0.897 2.462", "H -0.768 2.854 -2.870", "H -2.936 2.301 -1.775", "H -1.009 3.082 -0.408", "H 2.311 1.202 -0.533", "H 2.389 -1.287 -0.587", "H 2.365 0.013 -2.714", "H -0.684 -0.747 -4.574", "H -0.813 -2.828 -3.207", "H -2.830 -1.389 -3.480", "H -0.066 -1.194 2.427", "H 1.659 1.332 2.362", "H -0.431 0.969 2.273", "H 2.014 -0.770 2.740", "H -0.240 2.266 1.442", "H 1.968 -2.246 2.260", "H 2.932 0.934 1.574"], "saddle 1": ["F 3.332 0.282 0.087", "Si 2.575 -0.217 1.405", "F 1.824 0.993 2.145", "F 3.848 -0.386 2.384", "Ge 0.318 0.460 -0.763", "Ge 0.706 -1.219 -2.551", "Ge 0.730 2.439 -2.207", "Ge -2.152 0.472 -1.013", "O 1.920 -1.665 1.430", "O -2.014 -1.051 2.624", "O -0.462 -2.525 0.961", "O -1.082 1.545 2.477", "H 0.058 -0.978 -3.951", "H 0.205 -2.639 -2.142", "H 2.219 -1.428 -2.861", "H 0.018 2.486 -3.595", "H 2.240 2.629 -2.546", "H 0.326 3.782 -1.527", "H -2.727 0.743 -2.438", "H -2.816 -0.867 -0.578", "H -2.841 1.547 -0.116", "H -1.910 -1.347 3.541", "H -1.682 -0.119 2.615", "H -1.591 1.911 1.735", "H -0.772 -2.368 0.055", "H 0.976 -1.928 1.165", "H -0.183 1.438 2.120", "H -1.065 -1.990 1.544"], "intermediate 2": ["F 3.015 -3.658 0.166", "Si 1.847 -2.578 0.218", "F 1.863 -1.882 -1.211", "F 0.491 -3.403 0.310", "Ge -1.460 -0.228 -0.159", "Ge -1.837 -1.508 -2.259", "Ge -3.565 1.082 -0.399", "Ge -0.079 1.550 -1.226", "O 2.089 -1.571 1.412", "O 3.229 1.004 0.797", "O 0.303 -0.389 2.708", "O 1.300 2.138 2.429", "H -2.987 -2.552 -2.114", "H -2.228 -0.684 -3.525", "H -0.615 -2.358 -2.717", "H -3.655 2.269 0.608", "H -4.842 0.238 -0.104", "H -3.855 1.736 -1.786", "H -0.560 2.121 -2.597", "H 0.062 2.814 -0.321", "H 1.399 1.130 -1.501", "H 0.609 0.558 2.690", "H 2.868 1.171 -0.090", "H 1.336 -1.099 1.978", "H -0.419 -0.415 2.031", "H 0.693 2.600 1.828", "H 2.963 0.084 0.992", "H 2.034 1.831 1.841"], "saddle 2": ["F -2.523 -0.458 0.090", "Si -2.355 -1.582 -1.020", "F -2.157 -2.932 -0.183", "F -3.774 -1.801 -1.711", "Ge 0.758 0.576 1.237", "Ge 2.044 -1.196 0.041", "Ge -0.012 -0.970 3.026", "Ge 2.737 1.371 2.524", "O -1.141 -1.460 -2.020", "O -3.041 0.982 -2.307", "O -0.890 2.345 -1.120", "O 0.186 0.560 -2.879", "H 1.211 -2.468 -0.294", "H 3.315 -1.755 0.755", "H 2.577 -0.718 -1.347", "H -0.676 -0.231 4.228", "H -1.108 -1.966 2.542", "H 1.064 -1.884 3.693", "H 3.596 0.292 3.254", "H 3.766 2.143 1.643", "H 2.370 2.390 3.647", "H -2.346 1.536 -1.892", "H -2.771 0.914 -3.235", "H 1.105 0.383 -2.622", "H -0.100 1.316 -2.310", "H -0.699 3.295 -1.076", "H -0.657 -0.627 -2.356", "H -0.478 1.946 -0.309"], "intermediate 3": ["F 1.329 1.483 3.592", "Si -0.246 1.203 3.282", "F -1.350 2.344 3.647", "F -0.445 0.474 4.769", "Ge -0.629 -0.803 -0.966", "Ge 0.621 0.162 -2.882", "Ge -1.619 -2.668 -2.271", "Ge 1.275 -2.152 -0.112", "O 0.048 2.187 1.726", "O -1.933 2.192 0.029", "O -0.716 -0.142 2.468", "O 2.162 1.542 0.343", "H -0.308 0.817 -3.946", "H 1.569 1.331 -2.458", "H 1.547 -0.789 -3.699", "H -2.751 -2.197 -3.231", "H -2.299 -3.739 -1.367", "H -0.651 -3.484 -3.180", "H 0.845 -3.199 0.957", "H 2.351 -1.294 0.629", "H 2.101 -2.966 -1.154", "H 1.959 1.599 -0.608", "H 0.862 1.938 1.176", "H -1.767 1.267 -0.280", "H 2.329 0.593 0.490", "H -0.745 -0.125 1.489", "H -2.800 2.159 0.464", "H -0.737 2.264 1.092"], "saddle 3": ["F 1.594 0.272 -2.624", "Si 0.756 -1.176 -2.824", "F 1.783 -1.591 -4.026", "F 0.010 -2.676 -2.951", "Ge 1.178 0.756 1.035", "Ge 2.059 2.796 2.134", "Ge -0.906 1.835 0.186", "Ge 0.068 -0.179 3.050", "O -0.695 -0.417 -3.124", "O -0.629 -2.698 0.071", "O 1.130 -1.587 -1.186", "O -2.560 -1.403 -1.232", "H 3.297 2.518 3.037", "H 1.067 3.574 3.051", "H 2.556 3.858 1.109", "H -1.318 3.192 0.835", "H -2.182 0.952 0.350", "H -0.861 2.142 -1.343", "H -0.931 0.723 3.839", "H 1.060 -0.697 4.133", "H -0.781 -1.443 2.693", "H -2.014 -1.042 -1.968", "H -1.442 -2.268 -0.335", "H -0.589 -2.369 0.988", "H -0.671 0.549 -3.043", "H 1.432 -0.834 -0.585", "H -2.754 -0.625 -0.683", "H 0.345 -2.161 -0.588"], "intermediate 4": ["F 0.157 -1.172 -4.686", "Si 0.512 -0.780 -3.134", "F 1.837 0.119 -3.672", "F -0.844 -1.674 -2.621", "Ge -0.498 1.106 1.545", "Ge -1.274 1.279 3.890", "Ge 0.176 -1.286 1.664", "Ge -2.725 0.644 0.553", "O 1.555 -1.738 -2.236", "O 1.501 1.836 -0.842", "O -0.121 0.634 -2.462", "O 3.076 -0.146 -0.571", "H -2.234 0.154 4.380", "H -0.101 1.271 4.913", "H -2.036 2.606 4.178", "H 0.045 -2.037 0.308", "H -0.584 -2.192 2.682", "H 1.679 -1.457 2.045", "H -3.551 -0.546 1.128", "H -2.630 0.333 -0.974", "H -3.695 1.861 0.623", "H 2.615 -0.807 -1.145", "H 2.202 1.080 -0.685", "H 0.938 1.850 0.011", "H 1.105 -2.403 -1.693", "H 0.859 1.450 -1.541", "H 2.999 -0.499 0.331", "H -0.963 0.517 -1.990"], "saddle 4": ["F -2.764 1.807 -0.935", "Si -1.441 2.436 -1.814", "F -0.166 3.081 -2.715", "F -2.445 3.571 -2.449", "Ge 0.407 -1.490 0.553", "Ge -1.548 -0.520 1.697", "Ge -0.097 -3.891 0.764", "Ge 2.080 -1.221 2.344", "O -1.224 0.970 -2.613", "O -0.592 2.764 -0.407", "O 1.226 -0.027 -2.053", "O 2.054 2.014 -0.587", "H -1.415 1.016 1.901", "H -1.805 -1.098 3.116", "H -2.874 -0.728 0.918", "H -1.290 -4.327 -0.128", "H 1.096 -4.784 0.330", "H -0.461 -4.346 2.204", "H 2.395 0.273 2.629", "H 1.671 -1.829 3.714", "H 3.445 -1.873 1.991", "H -1.853 0.282 -2.345", "H 2.566 2.722 -1.007", "H -1.017 2.432 0.400", "H 0.347 0.319 -2.378", "H 0.898 -0.701 -1.074", "H 1.659 0.759 -1.595", "H 1.147 2.388 -0.462"], "the products' complex": ["F -2.433 1.121 -1.043", "Si -1.285 2.140 -1.806", "F -0.183 3.172 -2.570", "F -2.522 3.082 -2.339", "Ge -0.126 -1.464 0.768", "Ge -1.857 -0.385 2.098", "Ge -0.484 -3.875 0.790", "Ge 2.073 -0.957 1.687", "O -0.750 0.882 -2.777", "O -0.570 2.505 -0.334", "O 2.061 0.495 -2.476", "O 2.187 2.349 -0.346", "H -1.674 1.150 2.132", "H -1.787 -0.889 3.556", "H -3.269 -0.687 1.553", "H -1.861 -4.240 0.195", "H 0.599 -4.616 -0.024", "H -0.435 -4.406 2.239", "H 2.198 0.536 2.067", "H 2.313 -1.782 2.970", "H 3.196 -1.291 0.682", "H -1.183 0.038 -2.583", "H 1.206 2.441 -0.281", "H -0.963 2.046 0.424", "H 1.101 0.577 -2.653", "H -0.200 -0.965 -0.689", "H 2.203 1.109 -1.723", "H 2.447 1.916 0.481"]}, "notes_on_the_results": {"doubts": ["The highest point of the climb is held point 1, and no saddle, so the barrier is only a rough one."]}, "run_times": ["search by a learned potential (OrbMol-v2) plus a model of solvation (28 atoms): 658 s on 32 vCPUs (AMD EPYC).", "convergence of saddles, with the descents to their ends, by B3LYP-D4 in C-PCM water, in PySCF, 11 runs (28 atoms): 608 to 1,751 s each on 16 vCPUs (AMD EPYC, Intel Xeon).", "relaxation of the lowest candidates by B3LYP-D4 in C-PCM water, in PySCF, 6 runs (28 atoms): 889 to 1,226 s each on 16 vCPUs (AMD EPYC).", "vibrations by B3LYP-D4 in C-PCM water, in PySCF, 11 runs (28 atoms): 1,001 to 1,922 s each on 32 vCPUs (AMD EPYC, Intel Xeon).", "def2-TZVPD single points in PySCF, in four functionals in SMD water, and in ωB97M-V also in C-PCM and a vacuum, 17 runs (28 atoms): 712 to 1,343 s each on 8 vCPUs (AMD EPYC, Intel Xeon).", "search by a learned potential (OrbMol-v2) plus a model of solvation, 3 runs (11 to 17 atoms): 23 to 298 s each on 16 vCPUs (AMD EPYC).", "relaxation of the lowest candidates by B3LYP-D4 in C-PCM water, in PySCF, 2 runs (14 to 17 atoms): 34 to 483 s each on 8 vCPUs (AMD EPYC, Intel Xeon).", "vibrations by B3LYP-D4 in C-PCM water, in PySCF, 2 runs (14 to 17 atoms): 192 to 472 s each on 16 vCPUs (AMD EPYC).", "relaxation of the lowest candidates by B3LYP-D4 in C-PCM water, in PySCF, 3 runs (3 to 11 atoms): 16 to 108 s each on 4 vCPUs (AMD EPYC).", "vibrations by B3LYP-D4 in C-PCM water, in PySCF, 3 runs (3 to 11 atoms): 7 to 101 s each on 4 vCPUs (AMD EPYC).", "search by a learned potential (OrbMol-v2) plus a model of solvation, 2 runs (3 to 6 atoms): 10 to 93 s each on 4 vCPUs (AMD EPYC).", "def2-TZVPD single points in PySCF, in four functionals in SMD water, and in ωB97M-V also in C-PCM and a vacuum, 5 runs (3 to 17 atoms): 18 to 491 s each on 4 vCPUs (AMD EPYC)."]}